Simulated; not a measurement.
{"formula": "La2Hf2O7", "space_group": "Fd-3m", "property": "the electronic and static permittivities, Born charges and optical vibrations at Γ", "method": {"name": "the dielectric response, starting from the crystal as relaxed in r²SCAN", "program": "our DFT code", "run_in": "r²SCAN", "as_run": ["Our DFT code calculated the response to a field and the vibrations at Γ by perturbation theory in r²SCAN, for the relaxed crystal."], "by_quantity": ["birefringence: r²SCAN, of the electrons alone, at long wavelengths; in size", "refractive index: r²SCAN, of the electrons alone, at long wavelengths"], "in_general": "Perturbation theory gives the electronic permittivity and, except in most magnets, the Born charges. Where it can't take the ground state's functional, another stands in. Harmonic vibrations give the ions' part. Against measurements, r²SCAN's electronic permittivity was typically 5% off (HSE06's 2%), at worst 31% high or 66% low, and the top frequency 3%. Across 120 crystals, r²SCAN's static permittivity was typically 4% off below 20, and 21% above. Our DFT code gives the electrons' response and force constants. A repeat uses VASP. Our own scripts take slopes where runs give only forces or Berry phases, impose symmetry and sum rules, find the modes, and apply Gonze and Lee's formulas."}, "notes": ["Our DFT code calculated the response to a field and the vibrations at Γ by perturbation theory in r²SCAN, for the relaxed crystal."], "values": {"electronic_permittivity": 4.3, "static_permittivity": 26.8, "refractive_index": 2.074, "birefringence": 0, "lowest_optical_vibration_at_Γ_in_cm⁻¹": 52, "highest_vibration_at_Γ_without_the_longitudinal_shift_in_cm⁻¹": 756, "highest_vibration_at_Γ_with_the_longitudinal_shift_in_cm⁻¹": 756}, "structure": {"origin_choice": 2, "cell": {"a": 10.773}, "sites": [["La", "16c", 0, 0, 0], ["Hf", "16d", 0.5, 0.5, 0.5], ["O", "8a", 0.125, 0.125, 0.125], ["O", "48f", 0.42, 0.125, 0.125]], "relaxed_in": "r²SCAN", "starting_structure": "a calculated one from the Materials Project"}, "notes_on_the_results": {"notes": ["Electronic permittivity ε∞, with the ions held: 4.30. Well below the gap and above the vibrations, the mean gives a refractive index of 2.074.", "Born charges in e, as means over directions: La +4.11, Hf +5.41 (principal values +4.72, +5.75 and +5.75), O1 −2.81, O2 −2.71 (principal values −3.76, −2.42 and −1.94).", "Static permittivity, with the ions free and the cell held: 26.8. Of the 22.5 that the ions add to the mean, 9.24 comes from the vibration at 289 cm⁻¹ (kinetic energy 55% O, 33% Hf and 12% La), 6.16 from that at 167 cm⁻¹ (60% Hf, 29% O and 11% La) and 4.06 from that at 134 cm⁻¹ (84% La and 10% O). The lowest vibration that adds 0.1 or more is at 86 cm⁻¹ (48% Hf and 47% La), and adds 1.84. The polar vibrations' mean frequency, weighted by what each adds and taken over inverse squares, is 166 cm⁻¹.", "Optical vibrations at Γ, without the longitudinal shift, run from 52 to 756 cm⁻¹, and number 63. The lowest one's kinetic energy is 98% La, and the highest one's 100% O. With the field that a long polar wave brings, the polar vibrations reach 646 cm⁻¹ at most, so the highest frequency is still the 756 of one that isn't polar."]}, "run_times": {"this_calculation": ["Our DFT code, r²SCAN DFPT Γ-point phonons, permittivity and Born charges with their ground state (22 atoms, 3×3×3 k-mesh, further k-points of its own for the field's response): 45 s on 16 vCPUs (AMD EPYC)."]}}